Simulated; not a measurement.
{"formula": "Ti2RuIr", "space_group": "Fm-3m", "property": "magnetic moments under pressure", "method": {"name": "r²SCAN, from cells of slightly less and more volume with the shape and atoms relaxed, at 0 K", "program": "dft", "known_error": "In our tests of r²SCAN on three strongly magnetic metals, the net moment's fall with pressure was within 12% of the measured one in two of them, but three times too small in YFe₂, and in 29 crystals whose d ln m/d ln V was 1 or more, another meta-GGA found no magnetic order in half, and typically differed by a factor of two in the rest."}, "notes": ["The values leave out spin–orbit coupling."], "caution": "Some of these results are doubtful; see the notes after them.", "structure": {"cell": {"a": 6.159}, "sites": [["Ti", "8c", 0.25, 0.25, 0.25], ["Ru", "4a", 0, 0, 0], ["Ir", "4b", 0.5, 0.5, 0.5]], "relaxed_in": "r²SCAN", "starting_structure": "a calculated one from the Materials Project"}, "values": {"log_moment_slope_with_log_volume": null, "hydrostatic_bulk_modulus_GPa": 231}, "ground_state": {"method": "r²SCAN", "program": "dft", "energy_above_hull_meV_per_atom": 35, "magnetic_order": "ferromagnetic", "kind_of_order_is_decided_in_this_method": false}, "notes_on_the_results": {"notes": ["With 2% less and more volume (steps of 0.02 in ln V), and the shape and atoms relaxed, in the same magnetic order, the pressure changes by +4.84 and −4.39 GPa, which is a bulk modulus of 231 GPa.", "The moments are lost when squeezed, so no slope is given. From the squeezed cell to the stretched one, the integral of the spin density's size is 0.000, 0.056 and 0.095 μB per atom.", "Its elastic constants didn't settle whether the structure is mechanically stable, and these results are for it with its symmetry kept.", "The remaining notes are on the crystal's structure and ground state.", "The magnetic order is undecided, since the lowest states are too close to rank with confidence. DFT often gives a metal weak moments that the real one lacks, so this one's may not be real."]}, "run_times": {"this_property": ["r²SCAN relaxation in a fixed cell, 4 runs (4 atoms, 15×15×15 k-mesh, spin-polarised, 1 step): 6 to 8 s each on 16 vCPUs (AMD EPYC), summing to 29 s."]}}